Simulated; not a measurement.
{"step": "BF* + H* → HF* + B*", "face": "W(110)", "about": "Part of a network of reactions for the thermal atomic layer deposition of W on itself. The slab was cut from the crystal at rev-vdW-DF2's lattice (a = 3.172 Å), and is 6.7 Å thick, with its lowest 50% of atoms held. In rev-vdW-DF2's tests of this slab with Cl, CO and an adatom, a finer k-mesh than the energies' moved an energy of adsorption by up to 0.04 eV (2.1%), a wider cell (where the site was the same) by 0.010 eV (0.5%), and more held layers by 0.02 eV (0.8%), where the percentages are of those energies' mean size.", "method": "Plane-wave PAW DFT in our DFT code. rev-vdW-DF2 made the structures and vibrations, from starts that learned potentials proposed, and r²SCAN+rVV10, optB88-vdW and RPBE are single points on those structures. optB88-vdW is close kin to rev-vdW-DF2, so their agreement shows little, and RPBE has no dispersion, so it binds large fragments too weakly. A star marks what is adsorbed. Each fragment is alone in its cell on a clean face, where a film that grows is crowded and rough. Energies are electronic, with no zero-point energy unless they say so. The slab is W64, with its lowest 32 atoms held, in a cell of 1.14 nm² by 25 Å, with a dipole correction. Its k-mesh is 3×3 for structures and 3×3 for energies, which are extrapolated from a Gaussian smearing of 0.2 eV. Each energy had a search for lower electronic states. rev-vdW-DF2's also tested for a magnet, and the other methods have spin only where it found one. Wavenumbers are with the slab held still, so by the reduced mass the stretch of a bond to one of its atoms is too low, by up to about half where that atom is much the lighter. Reactants and products are each at their lowest found, and apart, from runs that aren't among those timed here. Atoms count as bonded within 1.22 times the sum of their covalent radii plus 0.1 Å, and hollows of different stacking aren't told apart.", "search": "The learned potential PET-MAD began 18 scans and 40 guesses with the bonds half made, and refined the lowest, which it also tried at 24 other places. Another learned potential climbed from 32 copies of the lowest tops. DFT tried 1 of the lowest paths, and a lower one may exist. Moves between sites and conformers are taken to be faster than the step. One calculator jumped between all these structures, which is the likely cause of any warning on its trajectory's energy.", "known_errors": ["Against 15 barriers of small molecules on Ru, Rh, Ir and NiAl, derived from measurements (three are those of functionals that match molecular beams, one of them RPBE), the mean absolute error was 0.41 eV (46% of the mean size) in rev-vdW-DF2, 0.50 (55%) in r²SCAN+rVV10, 0.35 (39%) in optB88-vdW and 0.16 (18%) in RPBE. On average rev-vdW-DF2 put the 7 from the gas 0.56 eV (77%) too low, the 5 splittings on the surface 0.29 eV (31%) too low and the 3 recombinations 0.28 eV (22%) too high. In rev-vdW-DF2, 29 differences between them of over 0.2 eV (0.87 on average) were 58% off, and 86% had the right sign. So rev-vdW-DF2 missed our pass mark (0.2 eV and 25%, with differences under 50% off and 85% right in sign). RPBE met it. Trends between faces are barely tested. No measured case had a halogen, a precursor or a large ligand, or was on Mo or a silicide.", "A random 162 steps were searched again on PET-MAD alone, about three times as hard and from another seed. In rev-vdW-DF2 its top was over 0.1 eV lower (about 14% of a typical barrier) in 24, and that much higher in 11. Only 10 of the lower ones were converged saddles that lead to the products, and those were at most 0.5 eV lower.", "As a test of the program alone, VASP made r²SCAN+rVV10 single points on the same structures for 1099 steps of smaller fragments without spin. Its barriers differed from our DFT code's by a mean 0.004 eV (0.6% of their mean size), and by at most 0.03."], "outcome": "On the lowest proposed path DFT couldn't converge this step's saddle, so the barrier is only an estimate, which may be too high or too low. The top is no stationary point: DFT relaxed it with its reacting coordinates held where PET-MAD's path was highest, and with springs on any other bond within the adsorbate that was about to part. ", "reaction_energy_eV": {"rev-vdW-DF2": 2.04, "r²SCAN+rVV10": 2.09, "optB88-vdW": 2.07, "RPBE": 2.04, "range": "0.05 eV, 2% of their mean size (0.05 eV without RPBE)", "signs": "agree"}, "in_rev-vdW-DF2": {"apart": {"BF*": "B to 4 W", "H*": "H to 3 W", "B*": "B to 4 W", "HF*": "F to 1 W"}, "at_the_top": {"bonds_to_the_slab_Å": {"B1–W(s)": [2.14, 2.16, 2.49, 2.55]}, "own_bonds_Å": {"B1–F2": 1.68, "F2–H3": 1.07}, "bader_charge_e": -0.58, "bader_charges_e": {"B1": -0.35, "F2": -0.74, "H3": 0.51}, "work_function_eV": {"clean": 5.02, "with_it": 5.04}, "d_band_centre_of_the_bonded_atoms_when_clean_eV": 0.0, "largest_move_of_a_slab_atom_Å": 0.1, "wavenumbers_cm-1": "657i 31 134 210 286 402 551 601 1871"}}, "run_times": ["a search for a fragment's poses with the learned potential PET-MAD (66 atoms): 153 s on 16 vCPUs (Intel Xeon).", "a search for a step's saddles with the learned potential PET-MAD (67 atoms): 966 s on 16 vCPUs (Intel Xeon).", "rev-vdW-DF2 search for a saddle and its ends in our DFT code, with the learned potential PET-MAD choosing the steps, 2 runs (67 atoms): 1,082 to 18,845 s each on 16 vCPUs (AMD EPYC, Intel Xeon).", "rev-vdW-DF2 relaxation of a slab in our DFT code (64 atoms): 78 s on 16 vCPUs (Intel Xeon).", "rev-vdW-DF2 single point on a slab in our DFT code, with a search for lower electronic states, 3 runs (64 to 67 atoms): 122 to 394 s each on 16 vCPUs (AMD EPYC, Intel Xeon).", "r²SCAN+rVV10 single point on a slab in our DFT code, with a search for lower electronic states, 2 runs (64 to 67 atoms): 151 to 460 s each on 16 vCPUs (AMD EPYC, Intel Xeon).", "optB88-vdW single point on a slab in our DFT code, with a search for lower electronic states, 2 runs (64 to 67 atoms): 45 to 167 s each on 16 vCPUs (AMD EPYC, Intel Xeon).", "RPBE single point on a slab in our DFT code, with a search for lower electronic states, 2 runs (64 to 67 atoms): 29 to 60 s each on 16 vCPUs (AMD EPYC).", "searches for saddles and their ends with a learned potential, and not DFT (67 atoms): 25 s on one shared H100.", "rev-vdW-DF2 force constants of an adsorbate by finite differences in our DFT code (67 atoms): 662 s on 16 vCPUs (AMD EPYC)."]}